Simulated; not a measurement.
{"material": "amorphous Sc₀.₈Hf₀.₂O₁.₆ on GaN", "family": "amorphous insulators on GaN and silicon carbide", "design": {"channel": "GaN", "host": "Sc", "guest": "Hf", "share": 0.2, "nitrogen": 0}, "what": "band alignment of amorphous Sc₀.₈Hf₀.₂O₁.₆ on GaN(0001)", "method": "The line-up is the mean of 7 stacks in r²SCAN, and the insulator's edges are the median of 6 vibrating cells in dielectric-dependent PBE0. All were quenched with the learned potential PET-MAD. The channel's edges are HSE06's, with spin–orbit coupling. The code is our DFT code, but for the channel's lattice and spin–orbit shift and the permittivity, which are VASP's. The interfaces are abrupt, with no interlayer. A stack has a gap if r²SCAN gives it over 0.3 eV at its one k-point. The others are averaged in, and the barriers are unsound if they are the majority. VASP is version 6.6.1, in our patched build r9 for the channel, and our patched build r10 for the permittivity. Stacks and cells of the glass are tested by their structures, with limits of our own, and those that fail are left out of the means. A stack fails if no chain of bonds leads through its insulator, if it holds a molecule of N₂, or if it partly crystallised. A cell of the glass fails for either of the last two reasons, and also counts as partly crystallised if neighbouring cations' bond-order vectors q₆ overlap by over 0.5 on average. One with a bond between two anions is also run in r²SCAN on 2×2×2 k-points, and fails unless it has a gap of at least 0.5 eV there. Any that fail several tests are counted under only one. The method's own check against measurements was made without these tests. PET-MAD gives forces in two ways, as the gradient of its energy and by a quicker direct prediction, which needn't agree with it. The glass alone was quenched with the gradient. The stacks, and the glasses in the method's own check against measurements, were quenched with the direct forces. On average, the middles of the stacks' films are 86% as dense as the glass. The optical permittivity is from r²SCAN in VASP.", "check_against_measurements": {"summary": "Barriers for holes were compared with 18 photoemission values from three groups, mostly of simple oxides on GaN. A change of insulator within one group's values was 0.63 eV off, against 1.03 eV for predicting no change, but among the metal oxides alone it was hardly better than predicting no change. Barriers for electrons failed the same check (1.6 eV off, no better than no change), and oxynitrides, the interface's own dipole and the other properties are unchecked.", "properties": {"barrier for holes": {"bar": "missed, with an error in a change of 0.63 eV, where 0.5 was allowed and predicting no change gives 1.03", "least_change_taken_as_resolved": "0.65 eV"}}, "failed": {"barrier for electrons": "an error in a change of 1.63 eV, against a bar of 0.50 and 1.60 for predicting no change"}}, "known_limit": "Against 12 measured cases on GaN and SiC, ten of this method's conduction edges were within about 0.8 eV, as often high as low. MgO's was about 3 eV too low, and that of an oxide of Al and Ti 1.5 eV too high. So a change in the barrier for electrons between insulators was no better than predicting none.", "caveats": ["By our own rule, a cell is partly crystallised if its cations' strongest Bragg peak is over half a perfect crystal's. Glassy ones have 0.15 to 0.4 of it, and some lie between.", "The hybrid's gaps of these glasses can miss those of real films by about 2 eV either way. Silica's is 9.9 eV against a measured 8.9 (Afanas'ev and Stesmans, 2000), and MgO's barriers on GaN are 2.3 eV for holes and 0.1 for electrons, against a measured 1.2 and 2.8 (Supardan and colleagues, 2019)."], "percent_of_stacks_with_a_gap": 100.0, "channel_gap_ev": 3.154, "values": {"electron_barrier_ev": 1.639, "hole_barrier_ev": 1.047, "insulator_gap_ev": 5.84, "density_g_cm3": 5.006, "optical_permittivity": 4.241}, "standard_errors_of_sampling": {"electron_barrier_ev": 0.118, "hole_barrier_ev": 0.09, "insulator_gap_ev": 0.084, "density_g_cm3": 0.023, "optical_permittivity": 0.027}, "tests_of_the_structures": {"stacks": {"calculated": 10, "passed": 7, "partly_crystallised": 3}, "cells_of_the_glass": {"calculated": 6, "passed": 6}}, "definitions": "The barrier for holes is the channel's valence edge less the insulator's, and that for electrons is the insulator's conduction edge less the channel's. By our own rule, the glass's valence edge passes over one filled level for every 20 anions, which in oxides usually puts it 0.2 to 0.7 eV under the highest, and with nitrogen can put it further. Its conduction edge passes over up to as many empty levels that are spread over fewer than ten atoms.", "run_times": ["r²SCAN and HSE06 on the channel's crystal in our DFT code (4 atoms): 11 s on 16 vCPUs (Intel Xeon).", "melt and quench of the insulator on the channel with PET-MAD, 10 runs (281 atoms): 545 to 2,305 s each on 16 vCPUs (AMD EPYC, Intel Xeon).", "r²SCAN relaxation of the stack in our DFT code, 10 runs (371 atoms): 350 to 603 s each on 16 vCPUs (AMD EPYC, Intel Xeon).", "melt, quench and vibrations of the glass with PET-MAD, on its energy's gradient, 6 runs (104 atoms): 3,239 to 3,490 s each on 4 vCPUs (AMD EPYC).", "r²SCAN relaxation of the glass in our DFT code, 6 runs (104 atoms): 71 to 275 s each on 16 vCPUs (AMD EPYC, Intel Xeon).", "levels of the glass in our DFT code, once with HSE06 and twice with dielectric-dependent PBE0, 6 runs (104 atoms): 280 to 722 s each on 16 vCPUs (AMD EPYC, Intel Xeon)."]}